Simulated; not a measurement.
{"formula": "Cs3Y(PO4)2", "space_group": "P2_1", "property": "point defect", "of": {"defect": "interstitial H"}, "method": {"name": "DD-RSH-CAM supercell at one k-point, with the atoms held where r²SCAN left them after a search in PBEsol, and corrected for its size", "program": "VASP 6.6.1, with our DFT code for the band gap and the permittivities, and pydefect 0.10.1 for the correction", "known_error": "Hydrogen's levels were 0.13 eV from measured ones on average in eight semiconductors, though in wide gaps it came out deep where a shallow state is also seen."}, "notes": ["Charges from +1 to −1 were calculated, in a supercell of 56 atoms whose images lie 10.3 Å apart. There, at one mean-value k-point, away from Γ, VASP relaxed eleven defect structures with PBEsol, and then, with r²SCAN, the best at each charge that the defect held. A relaxation stops, often at its first step in the second functional, once it is predicted to gain under 4 meV more in the first or 8 meV in the second, and that gain is counted. One that runs out of steps may have up to 50 meV left. The size correction (after Kumagai and Oba) uses a static permittivity of 7.4 to 8.8 by axis.", "Only its likeliest places were calculated, so a lower one may have been missed. Only the nearest neighbours are listed, so longer bonds may be left out.", "In our tests on nine oxides of Zn, Cd or main-group metals, DD-RSH-CAM's gap was always wider than the measured one, by 0.7 eV on average. So this gap may be too wide, and levels may lie nearer one edge or both than is given.", "The remaining notes are on the crystal's structure and ground state.", "The gap in r²SCAN is typically 20 to 30% too narrow, by our tests."], "structure": {"cell": {"a": 10.253, "b": 10.378, "c": 10.591, "beta": 107.64}, "sites": [["Cs", "2a", 0.0099, 0, 0.2952], ["Cs", "2a", 0.0315, 0.35, 0.1659], ["Cs", "2a", 0.2728, 0.0624, 0.0662], ["Cs", "2a", 0.2811, 0.4776, 0.5184], ["Cs", "2a", 0.332, 0.5965, 0.9572], ["Cs", "2a", 0.4768, 0.8974, 0.7207], ["Y", "2a", 0.1587, 0.1453, 0.6628], ["Y", "2a", 0.3428, 0.79, 0.3361], ["P", "2a", 0.0978, 0.6704, 0.1491], ["P", "2a", 0.1334, 0.7984, 0.5762], ["P", "2a", 0.3627, 0.1351, 0.4261], ["P", "2a", 0.3991, 0.2735, 0.8464], ["O", "2a", 0.0119, 0.2486, 0.4992], ["O", "2a", 0.0228, 0.1529, 0.7928], ["O", "2a", 0.0565, 0.616, 0.0089], ["O", "2a", 0.1149, 0.9369, 0.6248], ["O", "2a", 0.1422, 0.8146, 0.1547], ["O", "2a", 0.201, 0.7119, 0.6939], ["O", "2a", 0.2185, 0.8039, 0.4783], ["O", "2a", 0.2282, 0.6024, 0.2411], ["O", "2a", 0.2672, 0.3391, 0.7559], ["O", "2a", 0.2795, 0.1238, 0.5238], ["O", "2a", 0.2908, 0.2207, 0.3088], ["O", "2a", 0.3634, 0.1266, 0.8314], ["O", "2a", 0.3854, 0.9982, 0.3764], ["O", "2a", 0.434, 0.3152, 0.9904], ["O", "2a", 0.4785, 0.8002, 0.2072], ["O", "2a", 0.4942, 0.6908, 0.4988]], "relaxed_in": "r²SCAN", "starting_structure": "a measured one from the Crystallography Open Database"}, "values": {"host_band_gap_eV": 8.81, "stable_charges": [1, -1], "transition_levels": [{"charges": "+1/-1", "above_valence_band_eV": 6.11, "below_conduction_band_eV": 2.71}]}, "ground_state": {"method": "r²SCAN", "program": "our DFT code", "energy_above_hull_meV_per_atom": 0, "magnetic_order": "none"}, "notes_on_the_results": {"notes": ["VASP then ran DD-RSH-CAM on three of the defect's structures and on the perfect cell, with the atoms held. Those are the states that were stable in r²SCAN or might become so, and the hybrid hasn't tested any other charge. The valence-band top is the perfect cell's highest level, moved by r²SCAN's step from its k-point to the true top, and the gap of 8.8 eV is DD-RSH-CAM's by our DFT code. DD-RSH-CAM's share of exact exchange falls from 100% at short range to 38% at long range, which is the inverse of the crystal's electronic permittivity, and is half way between at 0.4 Å.", "As the Fermi level rises through the gap, the defect's charge goes from +1 to −1. (+1/−1) lies 6.11 eV above the valence-band top and 2.71 eV below the conduction-band bottom. It takes more than one electron at once (negative U), and there the charge 0 lies 1.03 eV higher.", "Counting from the valence-band top, the study from r²SCAN's energies, in HSE06's gap of 6.3 eV, has (+1/−1) at 4.23 eV. That puts (+1/−1) 2.03 eV below HSE06's conduction-band bottom.", "At a charge of +1, it has 1 O at 1.09 Å. At a charge of −1, it has 4 Cs at 2.73 to 2.81 Å, 4 O at 2.94 to 3.19 Å and 1 P at 3.20 Å."]}, "run_times": {"this_property": ["Our DFT code, r²SCAN DFPT permittivity and Born charges with their ground state (56 atoms, 12 k-points, further k-points of its own for the field's response): 2.5 min on 16 vCPUs (Intel Xeon).", "Our DFT code, RPA@r²SCAN dielectric matrix at one q-point with its ground state (56 atoms, 1 k-point, 4,480 empty bands, 100 eV screening cutoff): 7.6 min on 16 vCPUs (Intel Xeon).", "Our DFT code, DD-RSH-CAM single point (56 atoms, 6 k-points): 8.2 min on 32 vCPUs (Intel Xeon).", "Our DFT code, DD-RSH-CAM's screened stand-in single point with band energies (56 atoms, 6 k-points, bands at 1 k-point): 7.0 min on 32 vCPUs (Intel Xeon).", "Our DFT code, r²SCAN single point (56 atoms, 12 k-points): 16 s on 16 vCPUs (AMD EPYC).", "Our DFT code, HSE06 single point with band energies (56 atoms, 6 k-points, bands at 1 k-point): 6.7 min on 32 vCPUs (Intel Xeon).", "Our DFT code, r²SCAN single point with band energies (56 atoms, 3×3×3 k-mesh, bands at 4 k-points): 20 s on 16 vCPUs (AMD EPYC).", "Our DFT code, r²SCAN DFPT Γ-point phonons, permittivity and Born charges with their ground state (56 atoms, 12 k-points, further k-points of its own for the field's response): 5.5 min on 16 vCPUs (AMD EPYC).", "pydefect, finite-size charge corrections, 13 runs: 2 to 4 s each on 4 vCPUs, summing to 34 s.", "Its runs, timed or not, include those on the perfect crystal, and the semilocal search for the defect's structures."]}}